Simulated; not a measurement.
{"formula": "Ba2Cu2Cd2S5", "space_group": "C2/m", "property": "point defect", "of": {"defect": "In on Cd's site"}, "method": {"name": "DD-RSH-CAM supercell at one k-point, with the atoms held where r²SCAN left them after a search in PBEsol, and corrected for its size", "program": "VASP 6.6.1, with our DFT code for the band gap and the permittivities, our DFT code for the step to the valence-band top, and pydefect 0.10.1 for the correction", "known_error": "Seventeen donors' levels were 0.19 eV from measured ones on average, but the six deeper than 0.1 eV were 0.4 off and the worst 1.7. Any check of this hybrid's levels against measurement, here or in the notes, used r²SCAN's step from the supercell's highest filled level to the valence-band top. None was repeated with the hybrid's own step, which is used here. That step is calculated in our DFT code, and is taken to be the same in VASP."}, "notes": ["Charges from +1 to −1 were calculated, in a supercell of 55 atoms whose images lie 10.1 Å apart. There, at one mean-value k-point, away from Γ, VASP relaxed eleven defect structures with PBEsol, and then, with r²SCAN, the best at each charge that the defect held. A relaxation stops, often at its first step in the second functional, once it is predicted to gain under 4 meV more in the first or 8 meV in the second, and that gain is counted. One that runs out of steps may have up to 50 meV left. The size correction (after Kumagai and Oba) uses a static permittivity of 11.6 to 19.9 by axis.", "Only the nearest neighbours are listed, so longer bonds may be left out.", "The remaining notes are on the crystal's structure and ground state.", "r²SCAN puts Cu's and Ag's filled d levels too high, so such a compound's gap is typically 0.6 to 1.1 eV too narrow, and can close."], "caution": "Some of these results are doubtful; see the notes after them.", "values": {"host_band_gap_eV": 2.76, "stable_charges": [1, -1], "transition_levels": [{"charges": "+1/-1", "above_valence_band_eV": 1.91, "below_conduction_band_eV": 0.85}]}, "structure": {"cell": {"a": 14.717, "b": 4.102, "c": 9.204, "beta": 113.58}, "sites": [["Ba", "4i", 0.3298, 0, 0.8038], ["Cu", "4i", 0.3759, 0, 0.4533], ["Cd", "4i", 0.0503, 0, 0.7572], ["S", "2a", 0, 0, 0], ["S", "4i", 0.1285, 0, 0.4409], ["S", "4i", 0.3369, 0, 0.1852]], "relaxed_in": "r²SCAN", "starting_structure": "a calculated one from the Open Quantum Materials Database"}, "ground_state": {"method": "r²SCAN", "program": "our DFT code", "energy_above_hull_meV_per_atom": 9, "magnetic_order": "none"}, "notes_on_the_results": {"notes": ["VASP then ran DD-RSH-CAM on four of the defect's structures and on the perfect cell, with the atoms held. Those are the states that were stable in r²SCAN or might become so, and the hybrid hasn't tested any other charge. The valence-band top is the perfect cell's highest level, moved by DD-RSH-CAM's own step from its k-point to the true top, and the gap of 2.8 eV is DD-RSH-CAM's by our DFT code. The step from the perfect cell's highest filled level to the valence-band top is 0.33 eV, by two DD-RSH-CAM runs in our DFT code on r²SCAN's structures: the perfect supercell at its one k-point, and the crystal's own cell on a k-mesh. Having only one k-point shifts that level, usually downwards through the exact exchange, and counting the step from it cancels that error. DD-RSH-CAM's share of exact exchange falls from 100% at short range to 16% at long range, which is the inverse of the crystal's electronic permittivity, and is half way between at 0.4 Å. In our tests DD-RSH-CAM gives Cu₂O its measured gap, but makes those of CuCl, CuBr and CuI 0.5 to 0.8 eV too wide.", "As the Fermi level rises through the gap, the defect's charge goes from +1 to −1. (+1/−1) lies 1.91 eV above the valence-band top and 0.85 eV below the conduction-band bottom. It takes more than one electron at once (negative U), and there the charge 0 lies 0.28 eV higher.", "Counting from the valence-band top, the study from r²SCAN's energies, in HSE06's gap of 2.2 eV, has (+1/0) at 1.53 eV; (0/−1) at 1.57 eV. That puts (+1/0) 0.67 eV and (0/−1) 0.62 eV below HSE06's conduction-band bottom. That study's energy at a charge of 0 isn't plain r²SCAN's, whose self-interaction tends to spread a carrier. The trapped electron's energy is taken from its orbital, as calculated in the same structure without that carrier. Not all of that study's levels are settled.", "At a charge of +1, it has 4 S at 2.49 Å, where Cd had 4 S at 2.53 to 2.62 Å. At a charge of −1, it has 5 S at 2.86 to 3.29 Å and 4 Cu at 2.93 to 3.34 Å, where Cd had 4 S at 2.53 to 2.62 Å and 1 Cu at 3.29 Å, and lies 0.6 Å off the site, and one S atom has moved 0.8 Å away from the defect's site.", "With self-interaction taken out, the study in r²SCAN traps an electron 0.67 eV from the conduction-band bottom, at a charge of 0. Methods can differ by half an eV or more on such a carrier, even on one structure."]}, "run_times": {"this_property": ["Our DFT code, r²SCAN DFPT permittivity and Born charges with their ground state (11 atoms, 108 k-points, further k-points of its own for the field's response): 46 s on 16 vCPUs (AMD EPYC).", "Our DFT code, RPA@r²SCAN dielectric matrix at one q-point with its ground state (11 atoms, 3 k-points, 1,062 empty bands, 150 eV screening cutoff): 28 s on 16 vCPUs (Intel Xeon).", "Our DFT code, DD-RSH-CAM single point (11 atoms, 60 k-points): 1.9 min on 16 vCPUs (Intel Xeon).", "Our DFT code, DD-RSH-CAM's screened stand-in single point with band energies (11 atoms, 60 k-points, bands at 5 k-points): 4.4 min on 16 vCPUs (Intel Xeon).", "Our DFT code, r²SCAN single point (11 atoms, 36 k-points): 12 s on 4 vCPUs (Intel Xeon).", "Our DFT code, HSE06 single point with band energies (11 atoms, 60 k-points, bands at 5 k-points): 3.1 min on 16 vCPUs (Intel Xeon).", "Our DFT code, r²SCAN single point with band energies (11 atoms, 108 k-points, bands at 4 k-points): 21 s on 4 vCPUs (Intel Xeon).", "Our DFT code, r²SCAN DFPT Γ-point phonons, permittivity and Born charges with their ground state (11 atoms, 108 k-points, further k-points of its own for the field's response): 80 s on 16 vCPUs (AMD EPYC).", "pydefect, finite-size charge corrections, 18 runs: 2 s each on 4 vCPUs, summing to 36 s.", "Our DFT code, DD-RSH-CAM single point of the perfect supercell for the step to the valence-band top (55 atoms, 1 k-point): 61 s on 16 vCPUs (Intel Xeon).", "Our DFT code, DD-RSH-CAM single point with band edges for the step to the valence-band top (11 atoms, 84 k-points): 62 s on 16 vCPUs (Intel Xeon).", "Its runs, timed or not, include those on the perfect crystal, and the semilocal search for the defect's structures."]}}